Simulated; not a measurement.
{"formula": "ReSbO2F8", "space_group": "P2_1/c", "property": "spin–orbit splittings at the band edges", "method": {"name": "r²SCAN with spin–orbit coupling", "program": "dft", "known_error": "In our tests on 11 semiconductors with no atom heavier than tellurium, r²SCAN's split-off energies were typically 5% under the measured ones (in Carrier and Wei, arXiv:cond-mat/0403409), while its gaps are usually too narrow, and its spin splittings have had only one test against measurement (Sakano et al., arXiv:1205.3005)."}, "notes": ["The bands, and so the gap, were made self-consistent with spin–orbit coupling, with no atom moved.", "The crystal has an inversion, which with time reversal keeps every level twofold, so no band's spins are split.", "Coordinates of k are in the reciprocal axes of the conventional cell.", "The remaining notes are on the crystal's structure and ground state.", "The gap of a halide in r²SCAN+rVV10 is typically 25 to 35% too narrow, by our tests.", "With spin–orbit coupling a gap in r²SCAN+rVV10 is usually too narrow, so it needn't be nearer the real one than the gap without."], "caution": "The crystal's structure or ground state is in some doubt; see the notes after the results.", "values": {"r²SCAN_gap_without_the_coupling_eV": 4.4, "r²SCAN_gap_with_the_coupling_eV": 4.21, "valence_top_at": "near k = (0.08, 0, −0.5)", "conduction_bottom_at": "zone-boundary point k = (0.5, 0, 0)", "valence_spin_splitting_meV": 0, "valence_spin_splitting_coefficient_α_eV_Å": 0, "conduction_spin_splitting_meV": 0, "conduction_spin_splitting_coefficient_α_eV_Å": 0}, "structure": {"cell": {"a": 5.381, "b": 9.828, "c": 12.243, "beta": 98.64}, "sites": [["Re", "4e", 0.3441, 0.2387, 0.2227], ["Sb", "2a", 0, 0, 0], ["Sb", "2c", 0, 0, 0.5], ["O", "4e", 0.4121, 0.1731, 0.8395], ["O", "4e", 0.4979, 0.0926, 0.2503], ["F", "4e", 0.0236, 0.1852, 0.2352], ["F", "4e", 0.0804, 0.5805, 0.6396], ["F", "4e", 0.1101, 0.0949, 0.6413], ["F", "4e", 0.2013, 0.1603, 0.0552], ["F", "4e", 0.1912, 0.6516, 0.0509], ["F", "4e", 0.2711, 0.0729, 0.4407], ["F", "4e", 0.2829, 0.5786, 0.4551], ["F", "4e", 0.4472, 0.6784, 0.861]], "relaxed_in": "r²SCAN+rVV10", "starting_structure": "a calculated one from the Materials Project"}, "ground_state": {"method": "r²SCAN+rVV10", "program": "dft", "energy_above_hull_meV_per_atom": 0, "magnetic_order": "none"}, "notes_on_the_results": {"notes": ["Without the coupling, neither edge is a threefold level that lies clear of the other bands, so no split-off energy is given.", "The remaining notes are on the crystal's structure and ground state.", "The ground state's band edges weren't searched for again with spin–orbit coupling, so its gap with that may be too wide."]}, "run_times": {"this_property": ["r²SCAN single point, 2 runs (48 atoms): 13 s (16 k-points) and 14 s (72 k-points) on 16 vCPUs.", "r²SCAN single point with band energies, 2 runs (48 atoms, 16 k-points): 11 s (bands at 21 k-points) and 23 s (bands at 55 k-points) on 16 vCPUs (AMD EPYC).", "r²SCAN+SOC single point with band energies (48 atoms, 16 k-points, with a search for the band edges over many further k-points): 29 s on 16 vCPUs (AMD EPYC).", "Together these used 24 vCPU-minutes."]}}